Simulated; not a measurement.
{"formula": "Cs2CaH2F2", "space_group": "I4/mmm", "property": "relaxed structure and formation energy", "method": {"name": "r²SCAN", "program": "dft", "known_error": "On compounds other than oxides and halides in our tests, it missed measured formation enthalpies by 0.06 eV per atom and volumes by 1.6% on average. Its competing phases and elements may have used any of our builds. Put on one zero, their energies agreed within 0.13 meV per atom in nine of ten, but about one magnetic run in fifty ended in another state."}, "notes": ["A learned potential took the relaxation's first steps, and DFT finished it. No distortion of lower symmetry was looked for, except any that an order of spins or orbitals brings, so the crystal may be unstable against one.", "The hull is built from a list of measured and predicted phases of these elements, in the same method. Most of those were relaxed by a learned potential and then loosely by DFT, which in a few left the potential's cell as it was.", "The formation energy leaves out zero-point energy, which matters with so much hydrogen.", "The formation energy is relative to bcc Cs, fcc Ca, H₂ molecules and F₂ molecules.", "Our list of phases has no other structure of this formula, so none was compared.", "The gap in r²SCAN is typically 20 to 30% too narrow, by our tests."], "structure": {"cell": {"a": 4.535, "c": 15.386}, "sites": [["Cs", "4e", 0, 0, 0.3551], ["Ca", "2a", 0, 0, 0], ["H", "4e", 0, 0, 0.1497], ["F", "4c", 0, 0.5, 0]], "relaxed_in": "r²SCAN", "before_relaxation": {"source": "a calculated one from the Open Quantum Materials Database", "space_group": "I4/mmm", "cell": {"a": 4.451, "c": 14.762}, "sites": [["Cs", "4e", 0, 0, 0.3502], ["Ca", "2a", 0, 0, 0], ["H", "4e", 0, 0, 0.1536], ["F", "4c", 0, 0.5, 0]]}}, "values": {"formation_energy_eV_per_atom": -1.985, "energy_above_hull_meV_per_atom": 0, "cohesive_energy_eV_per_atom": 3.4, "band_gap_eV": 3.95, "gap_is_direct": true, "least_direct_gap_eV": 3.95, "density_g_per_cm3": 3.63, "volume_Å3_per_atom": 22.6, "magnetic_order": "none", "dimensions_of_bonding": 3, "is_polar": false, "nearest_neighbours_Å": {"Ca–F": 2.27, "Ca–H": 2.3, "Cs–H": 3.16}, "neighbours": {"Cs": "5 H (1 at 3.16 and 4 at 3.21 Å) and 4 F at 3.18 Å", "Ca": "4 F at 2.27 Å and 2 H at 2.30 Å [CaF₄H₂ octahedron]", "H": "1 Ca at 2.30 Å and 5 Cs (1 at 3.16 and 4 at 3.21 Å)", "F": "2 Ca at 2.27 Å (180° apart) and 4 Cs at 3.18 Å"}, "shortest_distances_of_other_pairs_Å": {"Cs–Ca": 3.91}, "lowest_mixture_of_other_formulas": [{"formula": "Cs2CaH3F", "space_group": "Immm", "share_of_atoms": 0.5, "formation_energy_eV_per_atom": -1.216, "structure_is_from": "Alexandria"}, {"formula": "CsCaF3", "space_group": "Pm-3m", "share_of_atoms": 0.357, "formation_energy_eV_per_atom": -3.74, "structure_is_from": "the Materials Project"}, {"formula": "CsH", "space_group": "Fm-3m", "share_of_atoms": 0.143, "formation_energy_eV_per_atom": -0.26, "structure_is_from": "the Materials Project"}], "energy_above_that_mixture_meV_per_atom": -4}, "notes_on_the_results": {"notes": ["Through its 2 H and 4 F, Ca shares corners with 4 Ca (Ca–F–Ca 180°). That count leaves out Cs.", "The relaxed crystal is itself among the listed phases, one from OQMD.", "No moments survive from a start with parallel spins.", "The band gap is direct, at a point near k = (0.5, 0, 0). Here k is in the reciprocal axes of the conventional cell."]}, "run_times": {"relaxation_and_ground_state": ["The learned potential PET-MAD, first guess at the structure, which DFT may not use (7 atoms): 10 s on 4 vCPUs (AMD EPYC).", "r²SCAN single point, 2 runs (7 atoms): 5 s (75 k-points, spin-polarised) and 5 s (243 k-points) on 4 vCPUs (Intel Xeon).", "r²SCAN relaxation (7 atoms, 75 k-points, 4 steps): 8 s on 4 vCPUs (Intel Xeon).", "r²SCAN single point with band energies, 2 runs (7 atoms, 75 k-points): 6 s (bands at 19 k-points) and 9 s (bands at 55 k-points) on 4 vCPUs (Intel Xeon).", "Together these used 2.9 vCPU-minutes."]}}